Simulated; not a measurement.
{"property": "adsorption energy", "adsorbate": "F", "adsorbate_name": "fluorine atom", "adsorbate_formula": "F", "surface": "bare rutile GeO₂(110)", "series": ["Adsorption of single atoms on bare rutile GeO₂(110), changing the element", "Adsorption of the radicals CH3, NH2, OH and F on bare rutile GeO₂(110), changing the element", "Adsorption of F on the bare (110) faces of rutile oxides, changing the metal"], "definition": "The energy of the slab with one adsorbate, less those of the relaxed clean slab and the free adsorbate, so that a negative one means binding. It has no zero-point, thermal or spin–orbit term.", "method": "Plane-wave PAW DFT, with a dipole correction and Gaussian smearing of 0.01 eV, extrapolated to none. r²SCAN+rVV10 relaxed the slabs at a cutoff of 570 eV with the Γ point. rev-vdW-DF2, RPBE-D3 and HSE06-D3 are self-consistent single points on those structures, at 510 eV. D3 is the dftd3 library's, with zero damping for RPBE and Becke–Johnson damping for HSE06. The free adsorbate is in a box, at Γ. The DFT code's cutoffs are the middle of a smooth edge, and its single points have its search for lower electronic states. Its runs with the adsorbate are spin-polarised, with the total moment held. This state may have a partly filled band, so it and the clean slab also had single points with a Γ-centred 3×3 mesh, with a free moment, which ended at 1.0 μB. Those move its energy in r²SCAN+rVV10 only by 0.04 eV (2% of the first value), and the first mesh's values are kept.", "slab": "The slab was cut from the bulk crystal, with 4 trilayers, of which the lowest 2 are held. Its back is bare and relaxed. Its cell has 96 O and 48 Ge, and one adsorbate on one side, which is 0.93 per nm².", "search": "The learned potential PET-MAD with D3 proposed poses from 64 starts and 8 further moves. DFT took a few steps in 1 trial, and went on to relax 1. The search didn't look for reactions with the surface or for sites beneath it, which may lie lower. Starts were put in contact, so a barrier may lie between the gas and a structure here.", "known_errors": "Against 25 measured energies of small molecules on bare MgO, TiO₂ and ZnO, r²SCAN+rVV10 passed our check. It missed them by 0.12 eV on average (20% of their mean), always binding too strongly, and changes between like cases by 0.08 eV (23%). The other methods' errors in the energies were 9% in rev-vdW-DF2, 17% in RPBE-D3, 24% in HSE06-D3 and 19% in ωB97M-V. None of those adsorbates had F, so this case counts as unchecked. In 76 adsorptions of molecules on silicon and, less often, its oxide and nitride, mostly weak ones, the mean differences from our values corrected to CCSD(T) were 8% (0.05 eV) for r²SCAN+rVV10, 10% for rev-vdW-DF2, 12% for ωB97M-V, 15% for RPBE-D3 and 17% for HSE06-D3. In 70 random cases, two searches that were at least as thorough as this one differed by over 0.05 eV in five (by up to 1.2 eV, or about 50%), and in a sixth only one of them found a minimum with the molecule whole. So a lower structure is missed in a few per cent or more. In 25 cases, 1.3 to 2 times the area moved the energy by 0.02 eV on average (1%), and 0.19 at most. In 27 cases on nine crystalline faces, a slab half as thick again moved it by 0.01 eV on average (1%) and 0.08 at most, but on rutile TiO₂(110) the thickness moved it by up to 0.3 eV (12%).", "notes": ["Binding on this face changes with the number of layers. On the bare slab, split water is bound about 0.1 eV (7%) more weakly than with five or six."], "doubts": ["Some of these results are doubtful; see the notes after them."], "adsorption_energy_eV": {"r²SCAN+rVV10": -2.41, "rev-vdW-DF2": -2.67, "RPBE-D3": -2.35, "HSE06-D3": -1.44}, "the_same_from_half_of_F2_eV": {"r²SCAN+rVV10": -1.54, "rev-vdW-DF2": -1.49, "RPBE-D3": -1.37, "HSE06-D3": -0.67}, "in_r²SCAN+rVV10": {"geometry": {"about": "A bond here is a distance within 0.4 Å of the sum of two covalent radii, or 0.3 Å with H.", "binding": "It is bonded to 1 Ge of the surface.", "bonds_to_the_surface": {"adsorbate F to surface Ge (which had bonds to 5 O)": {"ang": [1.73], "bond_index_ICOBI": [0.64]}}, "height_of_its_lowest_F_over_the_outermost_O_ang": 0.6, "largest_move_in_the_slab_but_for_H_ang": {"Ge": 0.32}, "shortest_distance_to_its_periodic_images_ang": 10.62}, "parts_of_the_energy_eV": {"straining_the_slab": 1.22, "joining_the_two_in_those_shapes": -3.63}, "rVV10's_term_within_the_whole_eV": -0.1, "bader_charges_e": {"net_on_the_adsorbate's_atoms": -0.71, "at_its_closest_bonds_before_and_after": {"surface Ge (which had bonds to 5 O)": [2.53, 2.62]}}, "shift_of_the_vacuum_level_on_adsorption_eV": 0.39, "moments_muB": {"free_adsorbate": 1.0, "clean_slab": 0.0, "slab_with_the_adsorbate": 1.0, "of_which_on_the_adsorbate_by_hirshfeld": 0.0, "largest_on_an_atom_of_the_slab": {"O": 0.1}}, "vibrations": {"about": "Harmonic and unscaled. The slab is fixed but for atoms bonded to the adsorbate (unless 6.5 or more times as heavy as their partner), so some modes are partly the slab's. The zero-point change is with all of it fixed. The adsorbed list has only modes with over 12% of their kinetic energy on the adsorbate. Modes against the surface are rough, and those under 100 cm⁻¹ aren't listed.", "adsorbed_per_cm": [691], "change_of_zero_point_energy_on_adsorption_eV": 0.07}, "structure": {"about": "In Å, from the slab's nearest atom, with z along the outward normal.", "cell_ang": [[10.619, 0.0, 0.0], [3.333, 10.083, 0.0], [0.0, 0.0, 29.0]], "adsorbate": ["F 0.00 0.00 1.73"], "nearest_atoms_of_the_slab": ["Ge 0.00 0.00 0.00", "O 1.90 -0.08 -0.10", "O -0.52 -1.83 -0.10", "O 0.52 1.83 -0.10", "O -1.90 0.08 -0.10", "O -1.80 2.50 1.12", "O 1.81 -2.50 1.12", "Ge -2.33 -1.68 -0.33", "Ge 2.33 1.68 -0.33", "O 0.00 0.00 -2.03", "Ge -2.97 1.66 0.04", "Ge -0.64 3.34 0.04", "Ge 2.97 -1.66 0.04", "Ge 0.64 -3.34 0.04"]}}, "orbital_levels_from_the_vacuum_eV": {"about": "A thin slab's edges differ from a thick crystal's, and may be those of either face. An empty level within 1.2 eV of the vacuum is left out.", "r²SCAN+rVV10": {"clean_slab_over_the_whole_zone": {"highest_filled": -8.26, "lowest_empty": -5.97}, "free_adsorbate": {"highest_filled": -10.74, "lowest_empty": -8.07}, "with_the_adsorbate_on_the_mesh": {"highest_filled": -8.62, "lowest_empty": -8.54, "shares_of_those_on_the_adsorbate": [0.0, 0.0]}}, "HSE06": {"clean_slab_over_the_whole_zone": {"highest_filled": -9.12, "lowest_empty": -5.63}, "free_adsorbate": {"highest_filled": -12.13, "lowest_empty": -7.11}, "with_the_adsorbate_on_the_mesh": {"highest_filled": -9.26, "lowest_empty": -8.98, "shares_of_those_on_the_adsorbate": [0.0, 0.0]}}}, "notes_on_the_results": {"doubts": ["In HSE06, the DFT code gave the warning gap_may_close for the slab with the adsorbate.", "Its unpaired spin is spread over the slab in r²SCAN+rVV10. A self-trapped state, which could be lower, above all in a hybrid, wasn't searched for.", "With the adsorbate the slab has little or no gap in r²SCAN+rVV10, so the energy may depend more than usual on the cell, the mesh and the functional."]}, "runs_below": "They are those on the slab with its adsorbate, and any that ran out of memory. The references' had like inputs, and are left out with their warnings. The first steps were stopped after six on purpose, which the DFT code can call a failure.", "run_times": ["search for poses with the learned potential PET-MAD-S 1.6.0 and D3 (145 atoms): 360 s on 16 vCPUs (AMD EPYC).", "r²SCAN+rVV10 first steps from several poses in the DFT code (145 atoms): 81 s on 8 vCPUs (AMD EPYC).", "r²SCAN+rVV10 forces at displaced structures, for vibrations, in the DFT code (145 atoms): 768 s on 8 vCPUs (AMD EPYC).", "r²SCAN+rVV10 single point (145 atoms): 281 s on 8 vCPUs (AMD EPYC).", "rev-vdW-DF2 and RPBE single points (145 atoms): 164 s on 8 vCPUs (AMD EPYC).", "HSE06 single point (145 atoms): 41 s on one H200.", "r²SCAN+rVV10 single point (145 atoms): 462 s on 32 vCPUs (AMD EPYC)."]}